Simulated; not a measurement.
{"step": "CH3CH(CH3)NH2* → CH3C(CH3)NH2* + H*", "face": "Rh(111)", "about": "Part of a network of reactions for the thermal atomic layer deposition of Rh on itself. The slab was cut from the crystal at rev-vdW-DF2's lattice (a = 3.811 Å), and is 6.6 Å thick, with its lowest 50% of atoms held. In rev-vdW-DF2's tests of this slab with Cl, CO and an adatom, a finer k-mesh than the energies' moved an energy of adsorption by up to 0.01 eV (0.6%), a wider cell (where the site was the same) by 0.04 eV (2.1%), and more held layers by 0.06 eV (3.0%), where the percentages are of those energies' mean size. The clean slab has no moment in rev-vdW-DF2, but r²SCAN+rVV10 has a magnetic state that is 3 meV an atom lower, which isn't used.", "method": "Plane-wave PAW DFT in our DFT code. rev-vdW-DF2 made the structures and vibrations, from starts that learned potentials proposed, and r²SCAN+rVV10, optB88-vdW and RPBE are single points on those structures. optB88-vdW is close kin to rev-vdW-DF2, so their agreement shows little, and RPBE has no dispersion, so it binds large fragments too weakly. A star marks what is adsorbed. Each fragment is alone in its cell on a clean face, where a film that grows is crowded and rough. Energies are electronic, with no zero-point energy unless they say so. The slab is Rh64, with its lowest 32 atoms held, in a cell of 1.01 nm² by 25 Å, with a dipole correction. Its k-mesh is 2×2 shifted for structures and 3×3 shifted for energies, which are extrapolated from a Gaussian smearing of 0.2 eV. Each energy had a search for lower electronic states. rev-vdW-DF2's also tested for a magnet, and the other methods have spin only where it found one. Wavenumbers are with the slab held still, so by the reduced mass the stretch of a bond to one of its atoms is too low, by up to about half where that atom is much the lighter. Reactants and products are each at their lowest found, and apart, from runs that aren't among those timed here. Free molecules and solids were relaxed in rev-vdW-DF2 too, in cells and meshes of their own, and each method has one cutoff for them and the slab. Atoms count as bonded within 1.22 times the sum of their covalent radii plus 0.1 Å, and hollows of different stacking aren't told apart.", "search": "The learned potential PET-MAD began 18 scans and 40 guesses with the bonds half made, and refined the lowest, which it also tried at 24 other places. Another learned potential climbed from 32 copies of the lowest tops. DFT tried 3 of the lowest paths, and a lower one may exist. Moves between sites and conformers are taken to be faster than the step. One calculator jumped between all these structures, which is the likely cause of any warning on its trajectory's energy.", "known_errors": ["Against 15 barriers of small molecules on Ru, Rh, Ir and NiAl, derived from measurements (three are those of functionals that match molecular beams, one of them RPBE), the mean absolute error was 0.41 eV (46% of the mean size) in rev-vdW-DF2, 0.50 (55%) in r²SCAN+rVV10, 0.35 (39%) in optB88-vdW and 0.16 (18%) in RPBE. On average rev-vdW-DF2 put the 7 from the gas 0.56 eV (77%) too low, the 5 splittings on the surface 0.29 eV (31%) too low and the 3 recombinations 0.28 eV (22%) too high. In rev-vdW-DF2, 29 differences between them of over 0.2 eV (0.87 on average) were 58% off, and 86% had the right sign. So rev-vdW-DF2 missed our pass mark (0.2 eV and 25%, with differences under 50% off and 85% right in sign). RPBE met it. Trends between faces are barely tested. No measured case had a halogen, a precursor or a large ligand, or was on Mo or a silicide.", "A random 162 steps were searched again on PET-MAD alone, about three times as hard and from another seed. In rev-vdW-DF2 its top was over 0.1 eV lower (about 14% of a typical barrier) in 24, and that much higher in 11. Only 10 of the lower ones were converged saddles that lead to the products, and those were at most 0.5 eV lower.", "As a test of the program alone, VASP made r²SCAN+rVV10 single points on the same structures for 1099 steps of smaller fragments without spin. Its barriers differed from our DFT code's by a mean 0.004 eV (0.6% of their mean size), and by at most 0.03."], "outcome": "The top is a saddle that was converged on DFT's forces, with a negative curvature along its mode. DFT relaxations from its two sides gave the structures before and after it. Those could stop at 0.05 eV/Å, so either may be a shelf and no true minimum.", "top_above_the_reactants_eV": {"rev-vdW-DF2": 0.8, "r²SCAN+rVV10": 0.76, "optB88-vdW": 0.89, "RPBE": 1.13, "range": "0.37 eV, 41% of their mean size (0.13 eV without RPBE)"}, "top_above_the_free_molecule_eV": {"rev-vdW-DF2": -0.64, "r²SCAN+rVV10": -0.87, "optB88-vdW": -0.6, "RPBE": 0.67, "range": "1.54 eV, 222% of their mean size (0.27 eV without RPBE)", "signs": "differ, but only by RPBE's"}, "reaction_energy_eV": {"rev-vdW-DF2": -0.11, "r²SCAN+rVV10": -0.23, "optB88-vdW": -0.03, "RPBE": 0.31, "range": "0.54 eV, 318% of their mean size (0.20 eV without RPBE)", "signs": "differ, but only by RPBE's"}, "rates": {"about": "By transition-state theory, at kT/h over the highest in free energy of the top and the two sides, with no tunnelling, diffusion or count of equivalent paths. Where two fragments meet, a constant is per site, and is to be multiplied by both coverages. The adsorbate's atoms vibrate harmonically on a rigid slab, with imaginary modes and those under 50 cm⁻¹ raised to that, which understates the entropy of what is loosely bound.", "°C": [200, 300, 400], "forward": {"rev-vdW-DF2_zero_point_change_to_the_top_eV": -0.16, "rev-vdW-DF2_prefactor_over_the_top_at_300_°C_per_s": "2.6e+12", "log10_rate_constant_per_s": {"rev-vdW-DF2": [5.6, 6.8, 7.7], "r²SCAN+rVV10": [6.0, 7.2, 8.0], "optB88-vdW": [4.6, 6.0, 7.0], "RPBE": [2.0, 3.9, 5.2], "range": [4.0, 3.3, 2.8], "range_without_RPBE": [1.4, 1.2, 1.0]}}, "backward": {"rev-vdW-DF2_zero_point_change_to_the_top_eV": 0.01, "rev-vdW-DF2_prefactor_over_the_top_at_300_°C_per_s": "2.5e+13", "log10_rate_constant_per_s": {"rev-vdW-DF2": [3.6, 5.4, 6.6], "r²SCAN+rVV10": [2.8, 4.7, 6.0], "optB88-vdW": [3.5, 5.3, 6.6], "RPBE": [4.5, 6.1, 7.2], "range": [1.7, 1.4, 1.2], "range_without_RPBE": [0.8, 0.7, 0.6]}}, "from_the_gas": {"about": "Of an ideal gas that is trapped at every collision, and then either leaves or takes this step, on 15 sites a nm².", "collisions_per_site_and_s_at_10_Pa": [11000.0, 9500.0, 8800.0], "log10_chance_per_collision": {"rev-vdW-DF2": [0.0, 0.0, 0.0], "r²SCAN+rVV10": [0.0, 0.0, 0.0], "optB88-vdW": [0.0, 0.0, -0.1], "RPBE": [-10.8, -9.6, -8.7], "range": [10.8, 9.6, 8.7], "range_without_RPBE": [0.0, 0.0, 0.1]}}}, "in_rev-vdW-DF2": {"apart": {"CH3CH(CH3)NH2*": "N to 1 Rh", "CH3C(CH3)NH2*": "C to 1 Rh; N to 1 Rh", "H*": "H to 3 Rh"}, "along_the_path": {"before": {"eV_against_the_top_on_the_structures_mesh": -0.77, "parting_C5–H6_Å": 1.11, "bonded": "N to 1 Rh"}, "top": {"eV_against_the_top_on_the_structures_mesh": 0.0, "parting_C5–H6_Å": 1.47, "bonded": "C to 1 Rh; H to 1 Rh; N to 1 Rh"}, "after": {"eV_against_the_top_on_the_structures_mesh": -0.9, "parting_C5–H6_Å": 2.64, "bonded": "C to 1 Rh; H to 3 Rh; N to 1 Rh"}}, "at_the_top": {"bonds_to_the_slab_Å": {"C5–Rh(s)": [2.35], "H6–Rh(s)": [1.6], "N11–Rh(s)": [2.12]}, "own_bonds_Å": {"C1–C5": 1.52, "C5–C7": 1.52, "C5–N11": 1.5}, "bader_charge_e": 0.18, "bader_charges_e": {"C1": 0.01, "C5": 0.21, "C7": 0.01, "N11": -0.94}, "work_function_eV": {"clean": 5.43, "with_it": 4.1}, "d_band_centre_of_the_bonded_atoms_when_clean_eV": -1.77, "largest_move_of_a_slab_atom_Å": 0.15, "wavenumbers_cm-1": "797i 38 83 100 111 253 261 274 343 394 407 523 558 563 749 901 918 981 990 1041 1091 1143 1260 1345 1364 1409 1421 1425 1435 1543 2040 2892 2893 2956 2957 3013 3016 3304 3392", "structure_Å": "C1 0.00 0.00 3.19; H2 0.26 0.46 4.16; H3 -0.59 -0.90 3.38; H4 -0.64 0.69 2.61; C5 1.27 -0.34 2.42; H6 0.64 -1.40 1.62; C7 2.20 -1.27 3.19; H8 2.46 -0.82 4.16; H9 1.71 -2.24 3.37; H10 3.12 -1.47 2.62; N11 2.01 0.93 2.12; H12 1.50 1.74 2.51; H13 2.95 0.91 2.52; Rh(s) 0.98 -0.88 0.15; Rh(s) 2.31 1.41 0.08"}}, "notes": ["No barrier was sought between the gas and its adsorbed state."], "run_times": ["a search for a fragment's poses with the learned potential PET-MAD (77 atoms): 582 s on 16 vCPUs (AMD EPYC).", "a search for a step's saddles with the learned potential PET-MAD (77 atoms): 1,215 s on 16 vCPUs (AMD EPYC).", "rev-vdW-DF2 search for a saddle and its ends in our DFT code, with the learned potential PET-MAD choosing the steps, 2 runs (77 atoms): 707 to 753 s each on 16 vCPUs (AMD EPYC).", "rev-vdW-DF2 relaxation of a slab in our DFT code (64 atoms): 27 s on 16 vCPUs (AMD EPYC).", "rev-vdW-DF2 single point on a slab in our DFT code, with a search for lower electronic states, 3 runs (64 to 77 atoms): 18 to 412 s each on 16 vCPUs (AMD EPYC).", "r²SCAN+rVV10 single point on a slab in our DFT code, with a search for lower electronic states, 2 runs (64 to 77 atoms): 101 to 192 s each on 16 vCPUs (AMD EPYC).", "optB88-vdW single point on a slab in our DFT code, with a search for lower electronic states, 2 runs (64 to 77 atoms): 40 to 72 s each on 16 vCPUs (AMD EPYC).", "RPBE single point on a slab in our DFT code, with a search for lower electronic states, 2 runs (64 to 77 atoms): 29 to 63 s each on 16 vCPUs (AMD EPYC).", "searches for saddles and their ends with a learned potential, and not DFT (77 atoms): 21 s on one shared H100.", "rev-vdW-DF2 force constants of an adsorbate by finite differences in our DFT code, 3 runs (77 atoms): 420 to 672 s each on 16 vCPUs (AMD EPYC)."]}